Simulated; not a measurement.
{"formula": "NpAu2Si2", "space_group": "I4/mmm", "property": "altermagnetism and spin splitting", "method": {"name": "r²SCAN", "program": "dft", "known_error": "Its classing of a given order agreed with a second analysis for all 137 antiferromagnets in our tests, so it is as sure as the calculated order and structure."}, "notes": ["These values belong to the calculated collinear order, which may well not be the real one, and another order would have others.", "In the calculated order, spins are opposed in half of the Np–Np pairs at 4.28 Å and in half at 5.97 Å. The real crystal's pattern can be another.", "The values leave out spin–orbit coupling.", "The remaining notes are on the crystal's structure and ground state.", "A partly filled 5f shell has several states in r²SCAN, and a calculation can end in one that is up to 0.1 eV per atom above the lowest, with another gap and another ranking of the magnetic orders. In our tests, r²SCAN's volumes for metals with moments on uranium, plutonium or americium ran from 6% too small to 15% too large.", "The moments on neptunium are the spins alone, without the orbital moment, which opposes the spin and is usually as large or larger. The real moments on neptunium, and their order, may be quite different, and in many such metals they vanish.", "DFT can miss strong correlation in the 5f bands of neptunium, so the real states at the Fermi level may be quite different.", "r²SCAN can give a metal moments that are too large, or that the real one lacks, and can choose the wrong order."], "caution": "The crystal's structure or ground state is in some doubt; see the notes after the results.", "values": {"is_altermagnet": false, "largest_spin_moment_within_a_sphere_μB": 3.84}, "structure": {"cell": {"a": 4.276, "c": 10.286}, "sites": [["Np", "2a", 0, 0, 0], ["Au", "4d", 0, 0.5, 0.25], ["Si", "4e", 0, 0, 0.3877]], "relaxed_in": "r²SCAN", "starting_structure": "a measured one from the Crystallography Open Database"}, "ground_state": {"method": "r²SCAN", "program": "dft", "energy_above_hull_meV_per_atom": 0, "magnetic_order": "antiferromagnetic"}, "notes_on_the_results": {"notes": ["It isn't an altermagnet, since a translation takes one spin's atoms to the other's, which makes the two spins' bands the same at every k-point. None of the orders that were searched is one.", "The remaining notes are on the crystal's structure and ground state.", "In its magnetic order, a distortion shifts atoms by up to 0.02 Å, which is averaged out in the structure that is given."]}}